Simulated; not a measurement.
{"formula": "Sr(N3)2", "space_group": "Fddd", "property": "electronic permittivity and Born charges", "method": {"name": "HSE06 perturbation theory, with the ions held, on the structure from r²SCAN", "program": "dft", "known_error": "In our tests of HSE06 on 19 crystals without moments, the electronic permittivity was typically 2% from the measured one, and at worst 35% too low."}, "notes": ["The indices and the reflectance, at normal incidence, hold well below the gap and above the vibrations, and the polarisability is by Clausius and Mossotti's relation. A single permittivity is a mean over directions, and the single index and the reflectance follow from the mean electronic permittivity. The principal indices are listed lowest first, and the birefringence is their spread.", "Tensors have x along a and y in the plane of a and b, and a Born tensor is that of the atom at its site's listed position, with a row for each direction of the field. An element's sites are numbered in the structure's order.", "The structure's stability wasn't tested in HSE06.", "The remaining notes are on the crystal's structure and ground state.", "r²SCAN makes azides too stable beside N₂. So an azide can seem stable though the real one would release energy by giving off N₂.", "The gap in r²SCAN is typically 20 to 30% too narrow, by our tests."], "values": {"electronic_permittivity": 2.8, "refractive_index": 1.67, "principal_refractive_indices": [1.468, 1.703, 1.83], "birefringence": 0.361, "reflectance_below_the_gap": 0.064, "electronic_polarisability_Å3_per_formula_unit": 9.35, "electronic_permittivity_tensor": [[3.35, 0, 0], [0, 2.9, 0], [0, 0, 2.16]], "born_charges_e": [{"site": "Sr", "mean": 2.78, "tensor": [[3.27, 0, 0], [0, 2.8, 0], [0, 0, 2.26]]}, {"site": "N1", "mean": 1.35, "tensor": [[2.41, -2.08, 0], [-1.8, 1.65, 0], [0, 0, -0.01]]}, {"site": "N2", "mean": -1.37, "tensor": [[-2.02, 1.16, 0.06], [1.06, -1.52, 0.13], [0.1, 0.15, -0.56]]}]}, "structure": {"origin_choice": 2, "cell": {"a": 6.108, "b": 11.575, "c": 11.811}, "sites": [["Sr", "8a", 0.125, 0.125, 0.125], ["N", "16g", 0.125, 0.125, 0.5002], ["N", "32h", 0.0201, 0.3089, 0.9985]], "relaxed_in": "r²SCAN", "starting_structure": "a measured one from the Crystallography Open Database"}, "ground_state": {"method": "r²SCAN", "program": "dft", "energy_above_hull_meV_per_atom": 60, "magnetic_order": "none"}, "run_times": {"this_property": ["HSE06 single point (14 atoms, 3×3×3 k-mesh): 10 s on 16 vCPUs (AMD EPYC).", "HSE06 DFPT permittivity and Born charges with their ground state (14 atoms, 3×3×3 k-mesh, 4×4×4 k-mesh for the field's response in a reduced basis, 2×2×2 k-mesh for the exact exchange in that response): 17 min on 16 vCPUs (AMD EPYC).", "Together these used 4.7 vCPU-hours."]}}